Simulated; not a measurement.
{"formula": "VMnFe2", "space_group": "F-43m", "property": "plasma frequency and Fermi velocity", "method": {"name": "r²SCAN", "program": "The DFT code and BoltzTraP2 26.3.1", "known_error": "In our tests on 28 metals, its plasma frequencies missed the measured ones by 13% in the median and were mostly too high, most of all in the magnets Fe and FeSn, at 1.7 and 2.6 times the measured."}, "notes": ["BoltzTraP2 interpolated the bands from 145 irreducible k-points. The sums over the Fermi surface are at 300 K, without spin–orbit coupling. The plasma frequency is Drude's, unscreened. All electrons are taken to have one mean free path λ, which isn't calculated. Correlations that make electrons heavier are left out.", "These are the figures of the magnetic order that is given, and can change much with that order.", "The remaining notes are on the crystal's structure and ground state.", "r²SCAN puts the magnetic metals Cr, Fe and Co too low in energy beside many of their compounds, so one that has been made can seem unstable, most of all where that element is among its competing phases.", "r²SCAN can give a metal moments that are too large, or that the real one lacks, and can choose the wrong order."], "values": {"plasma_frequency_eV": 4.35, "rms_fermi_velocity_1e5_m_per_s": 3.67, "resistivity_times_mean_free_path_1e-16_ohm_m2": 11.1, "spin_polarisation_of_current_percent": -15}, "structure": {"cell": {"a": 5.817}, "sites": [["V", "4a", 0, 0, 0], ["Mn", "4c", 0.25, 0.25, 0.25], ["Fe", "4b", 0.5, 0.5, 0.5], ["Fe", "4d", 0.75, 0.75, 0.75]], "relaxed_in": "r²SCAN", "starting_structure": "a calculated one from the Open Quantum Materials Database"}, "ground_state": {"method": "r²SCAN", "program": "dft", "energy_above_hull_meV_per_atom": 63, "magnetic_order": "ferrimagnetic"}, "notes_on_the_results": {"notes": ["The mean plasma frequency is 2.83 eV for the majority spin and 3.30 eV for the minority spin, which add in squares. In these sums the two spins have 0.13 and 0.53 states per eV and atom, with root-mean-square velocities of 5.42 and 3.10 × 10⁵ m/s. With one relaxation time, the current's spin polarisation is 15%, in favour of the minority spin."]}, "run_times": {"this_property": ["r²SCAN single point with band energies, 3 runs (4 atoms, 16×16×16 k-mesh, spin-polarised): from 21 s (bands at 56 k-points) to 69 s (bands at 320 k-points) on 4 vCPUs (Intel Xeon), summing to 2.2 min.", "BoltzTraP2, band interpolation and Boltzmann transport, 2 runs (4 atoms): 9 s (8 bands, 56 irreducible k-points) and 10 s (9 bands, 145 irreducible k-points) on 4 vCPUs (Intel Xeon).", "Together these used 10 vCPU-minutes."]}}